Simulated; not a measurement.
{"material": "amorphous HfAl₂O₅", "defect": "Mg in place of Al", "method": "These results are calculated by density functional theory, in the hybrid HSE06 unless a key names another functional. The film is modelled by 6 periodic cells, with no surface, which were chosen from 8 for a low energy and a wide gap. First the learned potential PET-MAD-S 1.6 quenched them from the melt at about 70 K/ps, with springs to keep hot anions from pairing. r²SCAN then aged each by keeping whichever of over 100 local disturbances lowered it, and r²SCAN+rVV10 relaxed it to zero stress. Plain r²SCAN then relaxed its atoms once more. Each site is a random Al atom of a cell. The film only relaxes about the defect, and isn't melted or annealed with it, so an impurity that was there during growth may be bonded otherwise. Our plane-wave PAW DFT code relaxed each charge at fixed volume and spin, first in r²SCAN (500 eV) from distorted starts and from the neighbouring charges' structures, and then in HSE06 (450 eV) from the best of those, at the k-point (¼, ¼, ¼), with Γ too for the band edges. Spin–orbit coupling and zero-point motion are left out. Charged cells have Kumagai and Oba's correction, and vertical levels that of Gake et al., both in our own code, with the film's dielectric constants from perturbation theory in r²SCAN, at Γ in one to three of its cells.", "known_error": "In our tests, mostly on vacancies, H and main-group guests in oxides and nitrides, a site's thermodynamic level in HSE06 moved by 0.05 eV in VASP at the same structures (root mean square), by 0.2 in a cell four times as large, and by 0.2 with 60% more starts, which moved a mean of six sites by 0.1. Most hardly moved, and a few by 1 eV or more. Those starts moved HSE06's vertical levels by 0.4 eV, and formation energies in both HSE06 and r²SCAN by 0.2, apart from two sites in Si₃N₄. Where we compared them, HSE06's gaps of such cells lay from about 1.5 eV under measured ones (SiO₂ and AlN) to about 1 over (Nb₂O₅), so whether a level near an edge is in a real film's gap isn't settled.", "check_against_measurements": "In HSE06, eleven vertical levels in amorphous oxides were 0.9 eV from measured absorption, photoemission and detrapping energies (root mean square), which misses our bar of 0.6, though an absorption also has the attraction that these leave out. The error in a change was 1.2 eV, against 2.1 for predicting none. HSE06's thermodynamic levels in two silicate glasses failed against redox potentials in melts: under 80% of pairs were in order, and changes were worse than predicting none. A melt compensates each charge and these cells don't, and the errors follow the defect's charge, by about 1 eV for each unit.", "definitions": "A level is the Fermi level at which two relaxed charges are equal in energy, whatever barrier lies between them. A vertical level keeps the atoms of its first charge, and has no attraction between electron and hole. Each method's edges are its own highest filled and lowest empty levels of the same cell with nothing added. They can be tail states, and they and the film's own traps can lie on the miscoordinated atoms that a fast quench leaves. U is the level at which a charge gains an electron less that at which it loses one. It is given only at sites where every carrier is on or beside the defect, and the spin on the Mg changes in both steps with no bond between anions made or broken, so its mean needn't be the difference of the mean levels. A carrier counts as spread if under about half of it lies in a sphere of 15 atoms' volume. So small a cell can't hold a shallow, hydrogen-like state. A state with no unpaired electron is spin-restricted. Each method has its own state of each charge, which is the lowest that it found, except that one with a spread carrier has to be 0.7 eV lower to count, and one with a carrier trapped elsewhere 0.5 eV. Charges that weren't tried can be lower, as the film itself can trap further carriers. A bond is any contact within 0.45 Å of the covalent radii's sum that no third atom bridges at over 80°. Formation energies have the Fermi level at the method's own valence edge, and exchange atoms with hcp Mg and fcc Al. They leave out what the glass itself gained, where undoing the defect shows a gain. If the Mg held all the change, its formal valence would be the charge plus 3. An atom's spin or share is that in its Voronoi cell.", "charges_tried": ["0", "−1"], "site": "4 of 6", "place_angstrom": [4.24, 2.04, 6.36], "bonds_of_the_Al_that_was_there_in_r2scan": "O at 1.81, O at 1.81, O at 1.82, O at 1.86, O at 1.95 Å", "the_host_cells_atoms_by_number_of_bonds_in_r2scan": {"Al": {"4": 11, "5": 14, "6": 3}, "Hf": {"5": 1, "6": 5, "7": 7, "8": 1}, "O": {"3": 56, "4": 14}}, "structure_before_relaxing_made_from_the_r2scan_host": {"lattice_angstrom": [[10.934, -0.14, -0.253], [-0.141, 10.723, 0.307], [-0.256, 0.307, 10.741]], "positions_angstrom": {"Al1": [0.9, 2.64, 5.91], "Al2": [6.84, 1.38, 4.79], "Al3": [3.0, 7.56, 7.32], "Al4": [10.13, 5.94, 3.9], "Al5": [8.46, 6.09, 8.1], "Al6": [3.9, 10.09, 0.85], "Al7": [1.89, 6.0, 2.63], "Al8": [7.35, 5.9, 5.12], "Al9": [3.39, 3.3, 1.44], "Al10": [8.33, 7.01, 1.86], "Al11": [2.04, 9.38, 3.43], "Al12": [5.08, 3.22, 9.23], "Al13": [4.95, 5.26, 10.71], "Al14": [5.94, 6.22, 2.27], "Al15": [8.97, 0.22, 1.01], "Al16": [9.82, 8.04, 5.86], "Al17": [10.55, 1.04, 7.69], "Al18": [1.89, 9.73, 9.58], "Al19": [10.2, 8.96, 8.16], "Al20": [4.28, 7.53, 0.59], "Al21": [4.8, 0.83, 2.6], "Al22": [3.01, 4.69, 5.43], "Al23": [5.06, 3.91, 3.64], "Al24": [5.84, 6.25, 7.98], "Al25": [6.7, 0.94, -0.03], "Al26": [0.56, 5.75, 6.93], "Al27": [8.37, 3.32, 3.87], "Hf28": [4.0, 7.22, 4.4], "Hf29": [5.2, 9.39, 6.72], "Hf30": [0.33, 3.38, 2.32], "Hf31": [2.12, 2.41, 9.11], "Hf32": [7.44, 0.82, 7.65], "Hf33": [1.56, 6.05, 10.22], "Hf34": [10.25, 0.5, 3.95], "Hf35": [8.27, 3.82, 0.59], "Hf36": [10.69, 8.16, 0.79], "Hf37": [6.69, 8.68, 10.14], "Hf38": [0.94, 0.61, 0.81], "Hf39": [10.09, 3.58, 8.93], "Hf40": [7.44, 9.19, 4.22], "Hf41": [1.86, 10.45, 6.56], "O42": [3.47, 10.21, 2.67], "O43": [1.66, 6.58, 8.1], "O44": [9.22, 10.41, 8.23], "O45": [0.13, 1.85, 9.86], "O46": [1.21, 11.11, 8.51], "O47": [4.93, 4.64, 1.82], "O48": [6.63, 3.05, 3.89], "O49": [6.11, 0.31, 3.58], "O50": [8.25, 7.4, 5.01], "O51": [1.39, 4.44, 6.02], "O52": [7.1, 5.65, 6.84], "O53": [1.16, 10.37, 4.58], "O54": [1.91, 2.19, 1.54], "O55": [6.97, 10.4, 6.09], "O56": [7.01, 7.81, 2.64], "O57": [2.44, 1.8, 5.98], "O58": [3.19, 5.27, 3.77], "O59": [5.22, 0.73, 0.87], "O60": [6.11, 3.84, 10.69], "O61": [9.22, 3.45, 2.39], "O62": [10.06, 10.07, 0.39], "O63": [6.19, 1.78, 9.06], "O64": [8.75, 7.68, 0.3], "O65": [9.27, 7.61, 7.56], "O66": [0.29, 8.8, 9.83], "O67": [1.02, 6.71, 1.07], "O68": [3.43, 6.35, 10.47], "O69": [-0.01, 1.0, 6.14], "O70": [8.74, 4.92, 4.53], "O71": [2.76, 9.15, 8.17], "O72": [6.19, 1.91, 6.39], "O73": [0.29, 9.06, 6.97], "O74": [4.41, 7.23, 2.35], "O75": [7.53, 10.19, 0.2], "O76": [0.53, 2.8, 7.7], "O77": [6.3, 9.81, 8.47], "O78": [2.5, 0.6, 10.35], "O79": [4.18, 0.24, 6.24], "O80": [8.42, 4.79, 9.39], "O81": [3.49, 6.19, 6.14], "O82": [5.21, 9.02, 0.2], "O83": [3.61, 3.36, 10.44], "O84": [7.11, 7.07, 8.9], "O85": [5.04, 4.98, 8.83], "O86": [10.49, 1.15, 1.88], "O87": [10.36, 3.62, 0.23], "O88": [-0.1, 6.77, 5.61], "O89": [3.15, 8.67, 5.77], "O90": [0.32, 2.59, 4.22], "O91": [8.98, 2.14, 7.96], "O92": [8.61, 1.71, 4.59], "O93": [10.08, 5.15, 7.61], "O94": [7.62, 5.42, 1.79], "O95": [0.99, 9.52, 2.05], "O96": [8.11, 1.76, 0.65], "O97": [5.64, 8.34, 5.02], "O98": [4.2, 2.47, 2.83], "O99": [4.32, 3.54, 5.32], "O100": [2.15, 4.62, 1.44], "O101": [9.31, 9.54, 5.07], "O102": [4.77, 7.62, 7.74], "O103": [9.88, 7.18, 2.62], "O104": [5.92, 6.62, 0.36], "O105": [5.86, 5.68, 4.08], "O106": [2.15, 7.62, 3.52], "O107": [1.23, 4.25, 9.55], "O108": [3.85, 2.57, 8.04], "O109": [8.52, 10.3, 2.91], "O110": [0.46, 5.19, 3.32], "O111": [2.63, 8.92, 11.02], "Mg112": [4.24, 2.04, 6.36]}}, "gap_in_hse06_ev": 5.54, "gap_in_r2scan_ev": 4.41, "levels": [{"charges": "0/−1", "above_valence_edge_in_hse06_ev": 0.88, "below_conduction_edge_in_hse06_ev": 4.65, "above_valence_edge_in_r2scan_ev": 0.18, "notes_on_hse06": ["Here the spin changes on the atoms beside the Mg, and hardly on the Mg itself."]}], "vertical_levels": [{"from_charge": "0", "to_charge": "−1", "above_valence_edge_in_hse06_ev": 2.54, "below_conduction_edge_in_hse06_ev": 3.0}], "states_in_hse06": [{"charge": "0", "unpaired_electrons": 1, "carriers": "on or beside the defect", "lowest_of_the_charges_tried_at_fermi_levels": "below 0.88 eV", "formation_energy_in_r2scan_ev": 3.7, "bonds_of_the_added_Mg": "O at 1.93, O at 1.94, O at 1.95, O at 2.00, O at 2.12 Å", "atoms_with_most_spin": [{"atom": "O57", "spin": 0.87, "from_the_added_atom_angstrom": 2.1, "bonds": "Al at 1.81, Mg at 2.12, Hf at 2.28 Å"}], "other_minima": [{"uncorrected_energy_over_this_in_hse06_ev": 0.64, "unpaired_electrons": 1}, {"uncorrected_energy_over_this_in_hse06_ev": 0.73, "unpaired_electrons": 1}], "unpaired_electrons_tried_in_either_method": [1], "starts": {"HSE06": 3, "r²SCAN": 9}, "largest_force_ev_per_angstrom": 0.032, "relaxed_positions_of_atoms_that_moved_over_0.15_angstrom": {"O72": [6.45, 1.91, 6.37], "Mg112": [4.46, 2.07, 6.38]}}, {"charge": "−1", "unpaired_electrons": 0, "lowest_of_the_charges_tried_at_fermi_levels": "above 0.88 eV", "formation_energy_in_r2scan_ev": 3.88, "correction_included_in_hse06_ev": 0.12, "bonds_of_the_added_Mg": "O at 1.93, O at 1.95, O at 1.96, O at 2.03, O at 2.07 Å", "unpaired_electrons_tried_in_either_method": [0], "starts": {"HSE06": 1, "r²SCAN": 6}, "largest_force_ev_per_angstrom": 0.036, "relaxed_positions_of_atoms_that_moved_over_0.15_angstrom": {"Al17": [10.4, 1.0, 7.64], "Hf31": [2.02, 2.26, 8.66], "Hf33": [1.6, 5.85, 10.24], "O46": [1.02, 10.99, 8.49], "O57": [2.3, 1.83, 6.5], "O58": [3.06, 5.39, 3.77], "O72": [6.37, 1.9, 6.37], "O76": [0.25, 2.79, 7.58], "O79": [4.1, 0.17, 6.08], "O83": [3.73, 3.68, 10.59], "O107": [1.27, 4.12, 9.39], "O108": [3.9, 2.62, 8.23]}}]}